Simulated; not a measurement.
{"formula": "Na5BrCl4", "space_group": "R-3m", "property": "spin–orbit splittings at the band edges", "method": {"name": "r²SCAN with spin–orbit coupling", "program": "dft", "known_error": "In our tests on 11 semiconductors with no atom heavier than tellurium, r²SCAN's split-off energies were typically 5% under the measured ones (in Carrier and Wei, arXiv:cond-mat/0403409), while its gaps are usually too narrow, and its spin splittings have had only one test against measurement (Sakano et al., arXiv:1205.3005)."}, "notes": ["The bands, and so the gap, were made self-consistent with spin–orbit coupling, with no atom moved.", "The crystal has an inversion, which with time reversal keeps every level twofold, so no band's spins are split.", "The remaining notes are on the crystal's structure and ground state.", "The gap of a halide in r²SCAN is typically 25 to 35% too narrow, by our tests."], "values": {"r²SCAN_gap_without_the_coupling_eV": 5.05, "r²SCAN_gap_with_the_coupling_eV": 4.88, "valence_top_at": "Γ", "conduction_bottom_at": "Γ", "valence_spin_splitting_meV": 0, "valence_spin_splitting_coefficient_α_eV_Å": 0, "conduction_spin_splitting_meV": 0, "conduction_spin_splitting_coefficient_α_eV_Å": 0}, "structure": {"cell": {"a": 4.015, "c": 49.162}, "sites": [["Na", "3a", 0, 0, 0], ["Na", "6c", 0, 0, 0.2029], ["Na", "6c", 0, 0, 0.3985], ["Br", "3b", 0, 0, 0.5], ["Cl", "6c", 0, 0, 0.0978], ["Cl", "6c", 0, 0, 0.3007]], "relaxed_in": "r²SCAN", "starting_structure": "a calculated one from the Materials Project"}, "ground_state": {"method": "r²SCAN", "program": "dft", "energy_above_hull_meV_per_atom": 4, "magnetic_order": "none"}, "notes_on_the_results": {"notes": ["Without the coupling, neither edge is a threefold level that lies clear of the other bands, so no split-off energy is given."]}, "run_times": {"this_property": ["r²SCAN+SOC single point with band energies (10 atoms, 49 k-points, with a search for the band edges over many further k-points): 6 s on 16 vCPUs (AMD EPYC)."]}}